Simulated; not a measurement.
{"formula": "AgCuInF6", "space_group": "C2/c", "property": "effective masses", "method": {"name": "r²SCAN without spin–orbit coupling or phonons, as the bare bands' conductivity masses, averaged over each edge's carriers at 300 K", "program": "The DFT code and BoltzTraP2 26.3.1", "known_error": "We have no test on magnets or on bands as narrow as its electrons' and holes', whose masses depend strongly on the functional, and whose real carriers often hop as small polarons."}, "notes": ["A carrier's mass is the harmonic mean over directions.", "The distance to the next band is the least at one k-point, among the states within 0.1 eV of the edge.", "Spin–orbit coupling on its heavy atoms can change the masses markedly.", "The moments are held in their order, which a real crystal may have lost at 300 K. Another order, even of nearly the same energy, can halve or double a heavy mass.", "Values are capped at 50 mₑ. A heavier mass is only rough, and the interpolation's noise can make it far too light.", "Coordinates of k are in the reciprocal axes of the conventional cell.", "The remaining notes are on the crystal's structure and ground state.", "r²SCAN can choose the wrong magnetic order, or give one to a crystal that really has none."], "caution": "Some of these results are doubtful; see the notes after them.", "values": {"electron_mass_mₑ": "over 50", "electron_masses_by_direction_mₑ": {"along b": 24, "along a": "over 50", "along c": "over 50"}, "electron_density_of_states_mass_mₑ": 23, "effective_density_of_conduction_states_at_300_K_per_cm3": 2.7e+21, "conduction_bottom_at": "zone-boundary point k = (0, 1, 0.5)", "distance_to_the_next_conduction_band_of_its_spin_eV": 0.94, "hole_mass_mₑ": 5.9, "hole_masses_by_direction_mₑ": {"at 12° from [10−1]": 3.6, "along b": 5.2, "at 19° from [101]": 23}, "hole_density_of_states_mass_mₑ": 6.6, "effective_density_of_valence_states_at_300_K_per_cm3": 4.3e+20, "valence_top_at": "Γ", "distance_to_the_next_valence_band_of_its_spin_eV": 0.07}, "structure": {"cell": {"a": 5.674, "b": 9.243, "c": 10.074, "beta": 91.24}, "sites": [["Ag", "4a", 0, 0, 0], ["Cu", "4e", 0, 0.3323, 0.25], ["In", "4e", 0, 0.6704, 0.25], ["F", "8f", 0.1309, 0.4891, 0.3553], ["F", "8f", 0.1669, 0.1817, 0.8705], ["F", "8f", 0.1756, 0.1869, 0.3488]], "relaxed_in": "r²SCAN", "starting_structure": "a calculated one from the Alexandria database"}, "ground_state": {"method": "r²SCAN", "program": "dft", "energy_above_hull_meV_per_atom": 49, "magnetic_order": "antiferromagnetic", "kind_of_order_is_decided_in_this_method": false}, "notes_on_the_results": {"notes": ["Electrons, whose edge lies at the zone-boundary point k = (0, 1, 0.5): 23.8 mₑ along b, 69 along a and 1700 along c, with a harmonic mean of 53. Their density-of-states mass, with all bands and valleys, is 22.6 mₑ. At the edge's own wavevector, the next band of its spin lies 3.53 eV higher. Among the states within 0.1 eV of the edge, that vertical distance falls to about 0.94 eV.", "HSE06 puts the valence top near k = (0.17, 0, 0.24), so the holes' masses may differ from these.", "The gap of these bands, 0.94 eV, is well under HSE06's, 3.37, but HSE06 can overstate the gaps of such compounds, so either may be the nearer.", "The remaining notes are on the crystal's structure and ground state.", "The crystal's relaxation began in space group P-31c with 18 atoms in the primitive cell, and didn't keep that symmetry.", "The magnetic order is undecided, since the lowest states are too close to rank with confidence.", "The gap depends on the order: in r²SCAN and on the same k-points, another state, with a net moment of 1.0 μB per formula unit, has a gap that is 0.08 eV narrower.", "Against the structure on which the magnetic orders were first compared, the lowest one's relaxation strains the crystal by up to 3.9% and shifts atoms by up to 0.16 Å.", "Without a U, the gap in r²SCAN of a compound with moments on an open d shell can be several times too narrow."]}, "run_times": {"this_property": ["r²SCAN single point with band energies, 5 runs (18 atoms, 168 k-points, spin-polarised): from 28 s (bands at 19 k-points) to 86 s (bands at 320 k-points) on 16 vCPUs (AMD EPYC), summing to 5.3 min.", "BoltzTraP2, band interpolation and Boltzmann transport (18 atoms, 8 bands, 280 irreducible k-points): 6 s on 4 vCPUs (AMD EPYC).", "Together these used 85 vCPU-minutes."]}}